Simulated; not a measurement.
{"formula": "BiC3N3H6S6", "space_group": "P-1", "property": "spin–orbit splittings at the band edges", "method": {"name": "r²SCAN with spin–orbit coupling", "program": "dft", "known_error": "In our tests on 11 semiconductors with no atom heavier than tellurium, r²SCAN's split-off energies were typically 5% under the measured ones (in Carrier and Wei, arXiv:cond-mat/0403409), while its gaps are usually too narrow, and its spin splittings have had only one test against measurement (Sakano et al., arXiv:1205.3005)."}, "notes": ["The bands, and so the gap, were made self-consistent with spin–orbit coupling, with no atom moved.", "The crystal has an inversion, which with time reversal keeps every level twofold, so no band's spins are split.", "Coordinates of k are in the reciprocal axes of the conventional cell.", "The remaining notes are on the crystal's structure and ground state.", "Without spin–orbit coupling, the gap in r²SCAN+rVV10 of a compound of Pb, Bi or Po can be far wider than the real one, as it is in PbTe and Bi₂Te₃.", "With spin–orbit coupling a gap in r²SCAN+rVV10 is usually too narrow, so it needn't be nearer the real one than the gap without."], "structure": {"cell": {"a": 5.82, "b": 8.232, "c": 12.393, "alpha": 104.29, "beta": 94.86, "gamma": 90.05}, "sites": [["Bi", "2i", 0.0383, 0.1429, 0.189], ["C", "2i", 0.1282, 0.472, 0.3842], ["C", "2i", 0.1495, 0.3289, 0.992], ["C", "2i", 0.357, 0.0821, 0.7384], ["N", "2i", 0.1794, 0.6272, 0.4434], ["N", "2i", 0.2003, 0.3902, 0.9081], ["N", "2i", 0.5146, 0.1874, 0.7202], ["H", "2i", 0.0654, 0.7204, 0.443], ["H", "2i", 0.0933, 0.3729, 0.8373], ["H", "2i", 0.3161, 0.6473, 0.5024], ["H", "2i", 0.3421, 0.4657, 0.9143], ["H", "2i", 0.3418, 0.7817, 0.2261], ["H", "2i", 0.478, 0.2549, 0.6632], ["S", "2i", 0.1002, 0.0481, 0.6574], ["S", "2i", 0.1031, 0.7895, 0.0238], ["S", "2i", 0.1298, 0.5648, 0.699], ["S", "2i", 0.3099, 0.3121, 0.3907], ["S", "2i", 0.3251, 0.3714, 0.113], ["S", "2i", 0.4185, 0.9805, 0.8423]], "relaxed_in": "r²SCAN+rVV10", "starting_structure": "a calculated one from the Materials Project"}, "values": {"r²SCAN_gap_without_the_coupling_eV": 2.73, "r²SCAN_gap_with_the_coupling_eV": 2.21, "valence_top_at": "near k = (0.5, −0.5, 0.17)", "conduction_bottom_at": "near k = (0.5, 0.08, −0.08)", "valence_spin_splitting_meV": 0, "valence_spin_splitting_coefficient_α_eV_Å": 0, "conduction_spin_splitting_meV": 0, "conduction_spin_splitting_coefficient_α_eV_Å": 0}, "ground_state": {"method": "r²SCAN+rVV10", "program": "dft", "energy_above_hull_meV_per_atom": 88, "magnetic_order": "none"}, "notes_on_the_results": {"notes": ["Without the coupling, neither edge is a threefold level that lies clear of the other bands, so no split-off energy is given."]}, "run_times": {"this_property": ["r²SCAN single point, 2 runs (38 atoms): 33 s (20 k-points) and 68 s (80 k-points) on 4 vCPUs (Intel Xeon 6975P-C).", "r²SCAN single point with band energies, 3 runs (38 atoms, 20 k-points): from 23 s (bands at 37 k-points) to 62 s (bands at 81 k-points) on 4 vCPUs, summing to 2.3 min.", "r²SCAN+SOC single point with band energies (38 atoms, 20 k-points, with a search for the band edges over many further k-points): 40 s on 16 vCPUs (Intel Xeon).", "Together these used 27 vCPU-minutes."]}}